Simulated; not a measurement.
{"material": "amorphous In₂O₃", "defect": "interstitial B", "method": "These results are calculated by density functional theory, in the hybrid HSE06 unless a key names another functional. The film is modelled by 6 periodic cells, with no surface, which were chosen from 8 for a low energy and a wide gap. First the learned potential PET-MAD-S 1.6 quenched them from the melt at about 60 K/ps, with springs to keep hot anions from pairing. r²SCAN then aged each by keeping whichever of over 100 local disturbances lowered it, and r²SCAN+rVV10 relaxed it to zero stress. Plain r²SCAN then relaxed its atoms once more. Each site is a random hollow of a cell. The film only relaxes about the defect, and isn't melted or annealed with it, so an impurity that was there during growth may be bonded otherwise. The search can move the defect by a bond or more, and to another place at each charge. Our plane-wave PAW DFT code relaxed each charge at fixed volume and spin, first in r²SCAN (500 eV) from distorted starts and from the neighbouring charges' structures, and then in HSE06 (450 eV) from the best of those, at the k-point (¼, ¼, ¼), with Γ too for the band edges. Spin–orbit coupling and zero-point motion are left out. Charged cells have Kumagai and Oba's correction, and vertical levels that of Gake et al., both in our own code, with the film's dielectric constants from perturbation theory in r²SCAN, at Γ in one to three of its cells.", "known_error": "In our tests, mostly on vacancies, H and main-group guests in oxides and nitrides, a site's thermodynamic level in HSE06 moved by 0.05 eV in VASP at the same structures (root mean square), by 0.2 in a cell four times as large, and by 0.2 with 60% more starts, which moved a mean of six sites by 0.1. Most hardly moved, and a few by 1 eV or more. Those starts moved HSE06's vertical levels by 0.4 eV, and formation energies in both HSE06 and r²SCAN by 0.2, apart from two sites in Si₃N₄. Where we compared them, HSE06's gaps of such cells lay from about 1.5 eV under measured ones (SiO₂ and AlN) to about 1 over (Nb₂O₅), so whether a level near an edge is in a real film's gap isn't settled.", "check_against_measurements": "In HSE06, eleven vertical levels in amorphous oxides were 0.9 eV from measured absorption, photoemission and detrapping energies (root mean square), which misses our bar of 0.6, though an absorption also has the attraction that these leave out. The error in a change was 1.2 eV, against 2.1 for predicting none. HSE06's thermodynamic levels in two silicate glasses failed against redox potentials in melts: under 80% of pairs were in order, and changes were worse than predicting none. A melt compensates each charge and these cells don't, and the errors follow the defect's charge, by about 1 eV for each unit.", "definitions": "A level is the Fermi level at which two relaxed charges are equal in energy, whatever barrier lies between them. A vertical level keeps the atoms of its first charge, and has no attraction between electron and hole. Each method's edges are its own highest filled and lowest empty levels of the same cell with nothing added. They can be tail states, and they and the film's own traps can lie on the miscoordinated atoms that a fast quench leaves. U is the level at which a charge gains an electron less that at which it loses one. It is given only at sites where every carrier is on or beside the defect, and the spin on the B changes in both steps with no bond between anions made or broken, so its mean needn't be the difference of the mean levels. A carrier counts as spread if under about half of it lies in a sphere of 15 atoms' volume. So small a cell can't hold a shallow, hydrogen-like state. A state with no unpaired electron is spin-restricted. Each method has its own state of each charge, which is the lowest that it found, except that one with a spread carrier has to be 0.7 eV lower to count, and one with a carrier trapped elsewhere 0.5 eV. Charges that weren't tried can be lower, as the film itself can trap further carriers. A bond is any contact within 0.45 Å of the covalent radii's sum that no third atom bridges at over 80°. Formation energies have the Fermi level at the method's own valence edge, and exchange atoms with α-rhombohedral B. They leave out what the glass itself gained, where undoing the defect shows a gain. If the B held all the change, its formal valence would be the charge. An atom's spin or share is that in its Voronoi cell.", "charges_tried": ["+3", "+2", "+1"], "site": "6 of 6", "place_angstrom": [11.13, 8.52, 0.71], "the_host_cells_atoms_by_number_of_bonds_in_r2scan": {"In": {"4": 2, "5": 14, "6": 26}, "O": {"3": 18, "4": 45}}, "structure_before_relaxing_made_from_the_r2scan_host": {"lattice_angstrom": [[11.259, -0.035, -0.654], [-0.027, 11.028, 0.091], [-0.638, 0.089, 11.024]], "positions_angstrom": {"In1": [0.72, 10.88, 9.2], "In2": [7.15, 8.45, 10.65], "In3": [4.49, 6.58, 10.65], "In4": [0.12, 1.04, 3.7], "In5": [6.17, 4.48, 4.5], "In6": [6.63, -0.08, 4.91], "In7": [7.61, 6.42, 7.94], "In8": [10.41, 7.83, 2.29], "In9": [1.18, 4.99, 9.66], "In10": [8.27, 10.17, 2.39], "In11": [10.81, 8.02, 9.07], "In12": [3.63, 9.6, 10.62], "In13": [7.71, 7.74, 4.87], "In14": [8.23, 2.53, 2.06], "In15": [1.79, 7.67, 4.61], "In16": [1.99, 6.27, 1.59], "In17": [2.97, 4.67, 5.1], "In18": [6.49, 0.82, 10.46], "In19": [0.87, 2.53, 6.79], "In20": [9.32, 2.75, 8.66], "In21": [5.06, 8.12, 2.64], "In22": [4.71, 7.29, 5.83], "In23": [-0.7, 5.95, 6.53], "In24": [1.87, 10.05, 2.02], "In25": [1.62, 2.41, 0.79], "In26": [3.01, 10.61, 6.04], "In27": [4.08, 4.63, 8.11], "In28": [4.63, 3.55, 1.15], "In29": [5.5, 9.62, 8.06], "In30": [9.04, 2.07, 5.19], "In31": [2.17, 7.76, 7.84], "In32": [10.31, 10.77, -0.1], "In33": [6.56, 4.09, 10.12], "In34": [7.63, 5.96, 1.83], "In35": [10.71, 9.65, 5.24], "In36": [3.25, 1.99, 3.69], "In37": [8.71, 10.1, 7.73], "In38": [10.16, 5.12, -0.29], "In39": [6.27, 1.98, 7.12], "In40": [0.11, 4.35, 3.65], "In41": [3.28, 1.84, 8.97], "In42": [5.28, 0.47, 1.94], "O43": [10.8, 5.76, 1.65], "O44": [1.98, 3.65, 8.28], "O45": [2.46, 2.71, 5.44], "O46": [6.4, 7.57, 1.16], "O47": [0.03, 9.66, 11.04], "O48": [4.36, 3.42, 9.99], "O49": [8.71, 8.06, 8.79], "O50": [2.01, 0.73, 7.52], "O51": [0.33, 6.61, 8.25], "O52": [1.97, 5.71, 3.6], "O53": [1.72, 1.25, 10.27], "O54": [8.78, 3.69, 0.42], "O55": [10.75, 9.52, 7.48], "O56": [9.86, 0.67, 8.89], "O57": [3.73, 7.26, 1.06], "O58": [8.85, 0.79, 0.81], "O59": [7.88, 0.71, 6.55], "O60": [6.47, 7.98, 6.83], "O61": [3.58, 1.78, 1.6], "O62": [7.17, 2.28, 9.05], "O63": [5.83, 5.66, 8.89], "O64": [2.01, 9.12, 9.42], "O65": [6.0, 6.63, 4.13], "O66": [10.35, 10.03, 3.13], "O67": [0.6, 0.63, 1.64], "O68": [1.29, 2.82, 2.88], "O69": [7.2, 10.22, 9.25], "O70": [0.07, 6.41, 10.91], "O71": [4.99, 0.82, 3.92], "O72": [8.54, 7.45, 2.99], "O73": [7.96, 0.91, 3.56], "O74": [4.39, 3.87, 3.46], "O75": [1.46, 9.16, 6.14], "O76": [-1.11, 3.02, 7.43], "O77": [10.92, 0.86, 5.14], "O78": [4.58, 0.19, 9.49], "O79": [11.7, 4.45, 5.03], "O80": [3.84, 8.84, 7.1], "O81": [8.66, 9.43, 5.66], "O82": [3.89, 9.91, 1.58], "O83": [-0.4, 3.61, 10.58], "O84": [6.63, 9.36, 3.66], "O85": [3.76, 8.4, 4.26], "O86": [5.19, 0.07, 6.49], "O87": [10.0, 2.68, 3.29], "O88": [10.95, 7.44, 4.43], "O89": [6.58, 10.27, 0.96], "O90": [7.65, 4.31, 3.07], "O91": [8.5, 6.41, -0.04], "O92": [9.36, 9.09, 0.81], "O93": [2.63, 6.5, 6.2], "O94": [7.21, 3.11, 5.65], "O95": [1.22, 8.18, 2.58], "O96": [2.67, 4.4, 0.62], "O97": [8.54, 6.17, 6.06], "O98": [4.43, 2.69, 7.41], "O99": [2.13, 0.1, 3.97], "O100": [5.13, 8.39, 9.74], "O101": [6.36, 2.08, 1.05], "O102": [3.0, 6.17, 9.16], "O103": [8.54, 4.75, 8.85], "O104": [4.83, 5.14, 6.11], "O105": [6.05, 4.98, 0.72], "B106": [11.13, 8.52, 0.71]}}, "gap_in_hse06_ev": 1.91, "gap_in_r2scan_ev": 0.88, "levels": [{"charges": "+3/+2", "above_valence_edge_in_hse06_ev": null, "below_conduction_edge_in_hse06_ev": null, "notes_on_hse06": ["Here there is no value, as a carrier is spread over the cell at charge +2."]}, {"charges": "+2/+1", "above_valence_edge_in_hse06_ev": null, "below_conduction_edge_in_hse06_ev": null, "notes_on_hse06": ["Here there is no value, as a carrier is spread over the cell at charge +2 and +1."]}], "states_in_hse06": [{"charge": "+3", "unpaired_electrons": 0, "lowest_of_the_charges_tried_at_fermi_levels": "throughout the gap", "formation_energy_in_r2scan_ev": -5.85, "correction_included_in_hse06_ev": 0.9, "bonds_of_the_added_B": "O at 1.34, O at 1.39, O at 1.39 Å", "unpaired_electrons_tried_in_either_method": [0], "starts": {"HSE06": 1, "r²SCAN": 9}, "largest_force_ev_per_angstrom": 0.021, "relaxed_positions_of_atoms_that_moved_over_0.15_angstrom": {"In1": [0.7, 10.73, 9.04], "In2": [7.2, 8.6, 10.67], "In5": [6.31, 4.55, 4.51], "In7": [7.38, 6.48, 7.88], "In8": [10.29, 7.61, 2.02], "In10": [8.28, 9.97, 2.61], "In11": [10.32, 7.58, 8.61], "In12": [3.61, 9.85, 10.55], "In14": [8.35, 2.58, 1.96], "In15": [1.67, 7.45, 4.81], "In16": [2.1, 5.99, 1.77], "In17": [3.24, 4.64, 5.16], "In18": [6.68, 0.85, 10.38], "In20": [9.37, 2.41, 9.0], "In23": [-1.22, 5.08, 7.26], "In24": [2.33, 9.9, 2.65], "In25": [1.7, 2.2, 0.81], "In26": [2.94, 10.56, 6.19], "In32": [10.53, 10.73, 0.02], "In33": [6.28, 3.91, 10.27], "In35": [10.67, 9.49, 5.13], "In40": [0.19, 4.25, 3.8], "In42": [5.48, 0.56, 1.89], "O43": [11.17, 5.55, 1.57], "O45": [2.39, 2.83, 5.39], "O47": [-0.33, 9.13, 10.81], "O48": [4.2, 3.47, 10.04], "O49": [8.34, 8.16, 8.76], "O51": [0.39, 6.35, 8.25], "O52": [2.0, 5.6, 3.79], "O53": [1.7, 1.08, 10.23], "O54": [8.61, 4.05, 0.4], "O55": [10.66, 9.32, 7.39], "O56": [10.02, 0.42, 8.89], "O57": [3.78, 7.06, 1.25], "O58": [9.27, 1.33, 0.16], "O62": [7.23, 2.47, 8.96], "O63": [5.91, 5.6, 9.03], "O65": [5.85, 6.7, 4.12], "O66": [10.34, 10.21, 3.17], "O67": [0.95, 0.27, 1.71], "O69": [7.18, 10.34, 9.15], "O70": [0.28, 6.88, 11.03], "O72": [8.44, 7.6, 2.96], "O75": [1.4, 9.04, 6.26], "O76": [-1.27, 2.98, 7.7], "O78": [4.66, 0.35, 9.52], "O79": [11.34, 4.33, 5.18], "O82": [4.11, 9.9, 1.58], "O84": [6.48, 9.34, 3.72], "O85": [3.37, 8.44, 3.98], "O88": [10.95, 7.59, 3.98], "O89": [6.88, 10.43, 1.01], "O91": [9.06, 6.76, 0.34], "O92": [9.36, 9.29, 0.88], "O93": [2.75, 6.44, 6.29], "O95": [1.15, 8.21, 1.9], "O97": [8.3, 6.03, 6.03], "O99": [2.19, 0.15, 4.21], "O101": [6.51, 2.18, 0.9], "O103": [9.23, 5.55, 8.64], "O104": [5.01, 5.2, 6.2], "B106": [12.11, 8.04, -0.11]}}, {"charge": "+2", "unpaired_electrons": 1, "carriers": "some spread over the cell", "bonds_of_the_added_B": "O at 1.34, O at 1.39, O at 1.39 Å", "atoms_with_most_spin": [{"atom": "In9", "spin": 0.02, "from_the_added_atom_angstrom": 3.9, "bonds": "O at 2.05, O at 2.15, O at 2.21, O at 2.21, O at 2.34 Å"}], "unpaired_electrons_tried_in_either_method": [1], "starts": {"HSE06": 2, "r²SCAN": 19}, "largest_force_ev_per_angstrom": 0.032, "relaxed_positions_of_atoms_that_moved_over_0.15_angstrom": {"In1": [0.69, 10.74, 9.04], "In2": [7.2, 8.6, 10.66], "In5": [6.32, 4.56, 4.52], "In7": [7.38, 6.47, 7.87], "In8": [10.29, 7.61, 2.02], "In10": [8.28, 9.97, 2.61], "In11": [10.32, 7.58, 8.61], "In12": [3.6, 9.85, 10.55], "In14": [8.35, 2.57, 1.96], "In15": [1.67, 7.45, 4.81], "In16": [2.1, 5.99, 1.76], "In17": [3.24, 4.64, 5.16], "In18": [6.67, 0.85, 10.39], "In20": [9.38, 2.43, 8.98], "In23": [-1.21, 5.09, 7.24], "In24": [2.33, 9.9, 2.65], "In25": [1.69, 2.2, 0.81], "In26": [2.94, 10.57, 6.19], "In32": [10.52, 10.74, 0.03], "In33": [6.27, 3.91, 10.27], "In35": [10.67, 9.5, 5.13], "In40": [0.19, 4.26, 3.79], "In42": [5.47, 0.56, 1.9], "O43": [11.17, 5.55, 1.56], "O47": [-0.33, 9.14, 10.81], "O48": [4.2, 3.48, 10.04], "O49": [8.34, 8.15, 8.75], "O51": [0.38, 6.35, 8.25], "O52": [2.01, 5.6, 3.78], "O53": [1.7, 1.08, 10.24], "O54": [8.6, 4.05, 0.41], "O55": [10.65, 9.33, 7.39], "O56": [10.01, 0.43, 8.89], "O57": [3.78, 7.06, 1.25], "O58": [9.24, 1.32, 0.21], "O62": [7.23, 2.47, 8.97], "O63": [5.91, 5.61, 9.03], "O65": [5.85, 6.7, 4.11], "O66": [10.34, 10.2, 3.17], "O67": [0.95, 0.28, 1.71], "O69": [7.18, 10.34, 9.16], "O70": [0.28, 6.89, 11.02], "O72": [8.44, 7.6, 2.96], "O75": [1.4, 9.04, 6.26], "O76": [-1.26, 2.99, 7.68], "O78": [4.66, 0.36, 9.52], "O79": [11.36, 4.35, 5.17], "O82": [4.11, 9.9, 1.58], "O84": [6.49, 9.34, 3.72], "O85": [3.38, 8.44, 3.99], "O88": [10.95, 7.59, 3.98], "O89": [6.87, 10.43, 1.01], "O91": [9.06, 6.76, 0.33], "O92": [9.36, 9.29, 0.88], "O93": [2.75, 6.44, 6.29], "O95": [1.14, 8.22, 1.9], "O97": [8.29, 6.02, 6.02], "O99": [2.19, 0.16, 4.22], "O101": [6.5, 2.19, 0.91], "O103": [9.23, 5.54, 8.63], "O104": [5.02, 5.2, 6.2], "B106": [12.11, 8.05, -0.11]}}, {"charge": "+1", "unpaired_electrons": 0, "carriers": "some spread over the cell", "bonds_of_the_added_B": "O at 1.34, O at 1.39, O at 1.39 Å", "unpaired_electrons_tried_in_either_method": [0, 2], "starts": {"HSE06": 1, "r²SCAN": 28}, "largest_force_ev_per_angstrom": 0.017, "relaxed_positions_of_atoms_that_moved_over_0.15_angstrom": {"In1": [0.69, 10.74, 9.04], "In2": [7.19, 8.6, 10.66], "In5": [6.32, 4.57, 4.53], "In7": [7.37, 6.47, 7.86], "In8": [10.28, 7.61, 2.01], "In10": [8.28, 9.97, 2.6], "In11": [10.32, 7.58, 8.6], "In12": [3.57, 9.89, 10.55], "In14": [8.34, 2.57, 1.96], "In15": [1.66, 7.45, 4.81], "In16": [2.09, 5.99, 1.75], "In17": [3.24, 4.65, 5.16], "In18": [6.67, 0.86, 10.39], "In20": [9.38, 2.44, 8.95], "In23": [-1.21, 5.1, 7.22], "In24": [2.32, 9.9, 2.65], "In25": [1.69, 2.19, 0.81], "In26": [2.94, 10.57, 6.19], "In32": [10.51, 10.75, 0.03], "In33": [6.27, 3.92, 10.27], "In35": [10.67, 9.51, 5.13], "In40": [0.19, 4.26, 3.78], "In42": [5.46, 0.56, 1.9], "O43": [11.16, 5.56, 1.56], "O47": [-0.35, 9.15, 10.81], "O48": [4.19, 3.48, 10.04], "O49": [8.34, 8.15, 8.74], "O51": [0.38, 6.35, 8.24], "O52": [2.01, 5.61, 3.78], "O53": [1.74, 1.04, 10.25], "O54": [8.59, 4.06, 0.42], "O55": [10.64, 9.33, 7.38], "O56": [10.01, 0.44, 8.89], "O57": [3.77, 7.07, 1.25], "O58": [9.23, 1.32, 0.23], "O62": [7.23, 2.47, 8.97], "O63": [5.9, 5.62, 9.03], "O65": [5.84, 6.7, 4.11], "O66": [10.34, 10.2, 3.16], "O67": [0.94, 0.28, 1.71], "O70": [0.27, 6.91, 11.02], "O72": [8.43, 7.6, 2.95], "O75": [1.39, 9.05, 6.25], "O76": [-1.26, 2.99, 7.66], "O78": [4.67, 0.36, 9.5], "O79": [11.36, 4.36, 5.16], "O82": [4.11, 9.9, 1.58], "O84": [6.48, 9.35, 3.71], "O85": [3.37, 8.44, 3.99], "O88": [10.94, 7.59, 3.99], "O89": [6.87, 10.43, 1.01], "O91": [9.06, 6.76, 0.32], "O92": [9.35, 9.29, 0.87], "O93": [2.74, 6.43, 6.29], "O95": [1.13, 8.22, 1.89], "O97": [8.27, 6.01, 6.0], "O99": [2.18, 0.16, 4.22], "O100": [5.07, 8.55, 9.78], "O101": [6.49, 2.2, 0.91], "O103": [9.21, 5.53, 8.62], "O104": [5.02, 5.21, 6.2], "B106": [12.1, 8.06, -0.11]}}]}